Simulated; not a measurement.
{"formula": "Bi6VO12", "space_group": "R-3", "property": "lattice thermal conductivity", "of": {"temperature_K": 300}, "method": {"name": "harmonic phonons by finite displacements in r²SCAN", "program": "Our DFT code for the forces and phonopy 4.13 for the interpolation, with our own scripts for the force constants and sums", "known_error": "In our tests of r²SCAN, 11 of 136 crystals with a measured structure had an imaginary mode, and in 7 crystals whose lowest mode was at 20i to 73i cm⁻¹, VASP's lay within 9 cm⁻¹ of it."}, "notes": ["The electrons are smeared by 0.15 eV, which weakens any anomaly that comes from the Fermi surface.", "In a metal an imaginary mode can depend on the functional: in our test on a compound without moments, one of about 70i cm⁻¹ in r²SCAN was a real 75 in PBEsol.", "The k-points can move a metal's low modes far: in our tests a denser mesh raised one by half in one metal, and made a large imaginary one real in another.", "Wavevectors q are in the reciprocal axes of the conventional cell.", "The vibrations are calculated without spin–orbit coupling, which can shift them with such heavy atoms."], "caution": "Some of these results are doubtful; see the notes after them.", "structure": {"cell": {"a": 10.185, "c": 9.321}, "sites": [["Bi", "18f", 0.0494, 0.2452, 0.6642], ["V", "3a", 0, 0, 0], ["O", "18f", 0.0419, 0.1713, 0.8865], ["O", "18f", 0.0408, 0.2048, 0.3869]], "relaxed_in": "r²SCAN", "starting_structure": "a calculated one from the Alexandria database"}, "values": {"conductivity_W_per_m_K": null}, "ground_state": {"method": "r²SCAN", "program": "our DFT code", "energy_above_hull_meV_per_atom": 103, "magnetic_order": "none"}, "notes_on_the_results": {"notes": ["No conductivity was calculated, since the Boltzmann equation needs every phonon to be real.", "The imaginary modes weren't calculated again with more k-points, although too few can make one where the bands are steep.", "There are imaginary modes at 4 of the 4 wavevectors that were calculated. The lowest calculated mode is 155i cm⁻¹ at q = (1/2, 0, 1/2). It has 71% of its kinetic energy on O, 19% on Bi and 10% on V, and moves the atoms mostly perpendicular to c. O moves furthest. So the crystal, as calculated, would distort at 0 K, unless zero-point motion prevents it. Heat can make such a structure stable, which harmonic phonons can't show.", "The remaining notes are on the crystal's structure and ground state.", "By learned potentials' estimate, a mixture with Bi₃VO₇ (from OQMD, space group P-1), which is large and not calculated here, lies about 6 meV per atom below the lowest calculated mixture of competing phases. That is too little for an estimate to count, so the energy above the hull may be too low. The estimate rests on a structure that a learned potential relaxed, and DFT didn't.", "The ground state's Fermi level lies about 0.3 eV below a gap of about 1.5 eV, with 1 hole between them for every 19 atoms."]}, "run_times": {"this_property": ["Our DFT code, r²SCAN single point, 92 runs: from 13 s (19 atoms, 160 k-points) to 2.1 min (38 atoms, 80 k-points) on 16 vCPUs (AMD EPYC), summing to 83 min.", "phonopy, phonon spectrum and thermal properties from given force constants (19 atoms): 2 s on 4 vCPUs (AMD EPYC).", "phonopy, phonon density of states from given force constants (19 atoms): 2 s on 4 vCPUs (AMD EPYC).", "Together these used 22 vCPU-hours."]}}